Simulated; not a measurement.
{"formula": "RbICl4", "space_group": "I4/mcm", "property": "spin–orbit splittings at the band edges", "method": {"name": "r²SCAN with spin–orbit coupling", "program": "dft", "known_error": "In our tests on 11 semiconductors with no atom heavier than tellurium, r²SCAN's split-off energies were typically 5% under the measured ones (in Carrier and Wei, arXiv:cond-mat/0403409), while its gaps are usually too narrow, and its spin splittings have had only one test against measurement (Sakano et al., arXiv:1205.3005)."}, "notes": ["The bands, and so the gap, were made self-consistent with spin–orbit coupling, with no atom moved.", "The crystal has an inversion, which with time reversal keeps every level twofold, so no band's spins are split.", "Coordinates of k are in the reciprocal axes of the conventional cell.", "The remaining notes are on the crystal's structure and ground state.", "The gap of a halide in r²SCAN+rVV10 is typically 25 to 35% too narrow, by our tests."], "values": {"r²SCAN_gap_without_the_coupling_eV": 2.64, "r²SCAN_gap_with_the_coupling_eV": 2.54, "valence_top_at": "near k = (0.42, 0, 0)", "conduction_bottom_at": "zone-boundary point k = (0, 0, 1)", "valence_spin_splitting_meV": 0, "valence_spin_splitting_coefficient_α_eV_Å": 0, "conduction_spin_splitting_meV": 0, "conduction_spin_splitting_coefficient_α_eV_Å": 0}, "structure": {"cell": {"a": 7.632, "c": 13.671}, "sites": [["Rb", "4a", 0, 0, 0.25], ["I", "4d", 0, 0.5, 0], ["Cl", "16l", 0.1667, 0.6667, 0.129]], "relaxed_in": "r²SCAN+rVV10", "starting_structure": "a calculated one from the Open Quantum Materials Database"}, "ground_state": {"method": "r²SCAN+rVV10", "program": "dft", "energy_above_hull_meV_per_atom": 12, "magnetic_order": "none"}, "notes_on_the_results": {"notes": ["Without the coupling, neither edge is a threefold level that lies clear of the other bands, so no split-off energy is given.", "The remaining notes are on the crystal's structure and ground state.", "The crystal lies 12 meV per atom above another structure of this formula, one from Alexandria in space group C2/c."]}, "run_times": {"this_property": ["r²SCAN single point, 2 runs (12 atoms): 11 s (3×3×3 k-mesh) and 19 s (5×5×5 k-mesh) on 4 vCPUs (Intel Xeon).", "r²SCAN single point with band energies, 2 runs (12 atoms, 3×3×3 k-mesh): 29 s (bands at 35 k-points) and 32 s (bands at 42 k-points) on 4 vCPUs (Intel Xeon).", "r²SCAN+SOC single point with band energies (12 atoms, 3×3×3 k-mesh, with a search for the band edges over many further k-points): 12 s on 16 vCPUs (Intel Xeon).", "Together these used 9.3 vCPU-minutes."]}}